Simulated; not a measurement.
{"formula": "Ti3Rh2Ir", "space_group": "P4/mmm", "property": "Bader charges", "method": {"name": "r²SCAN, with Bader's analysis of the density", "program": "our DFT code", "known_error": "In our tests on over 100 crystals, our DFT code's and VASP's mean charges of an element differed by 0.01 e in the median, and by about 0.3 e at most, in perchlorates, where our DFT code's match a calculation with all the electrons."}, "notes": ["Sites are numbered by element in the order of the structure's list, and are given only where an element's atoms differ by 0.05 e or more.", "A Bader charge is not an oxidation state: in a salt it's usually smaller, and in an alloy it also counts how the atoms share the space.", "Our own script averages the atoms' charges, and gives any maximum of the density on a bond between two like atoms of a non-metal or metalloid to those atoms.", "Electrons between the atoms, as in an electride, count as an atom's unless the density has a maximum there.", "The values leave out spin–orbit coupling."], "caution": "The crystal's structure or ground state is in some doubt; see the notes after the results.", "values": {"mean_charges_e": {"Ti": 1.46, "Rh": -1.4, "Ir": -1.6}, "charges_of_unlike_sites_e": {"Ti1": 1.39, "Ti2": 1.5}, "mean_basin_volumes_Å3": {"Ti": 9.4, "Rh": 19.8, "Ir": 20.9}}, "structure": {"cell": {"a": 2.939, "c": 10.27}, "sites": [["Ti", "1a", 0, 0, 0], ["Ti", "2g", 0, 0, 0.3331], ["Rh", "2h", 0.5, 0.5, 0.1734], ["Ir", "1d", 0.5, 0.5, 0.5]], "relaxed_in": "r²SCAN", "starting_structure": "a calculated one from the Alexandria database"}, "ground_state": {"method": "r²SCAN", "program": "our DFT code", "energy_above_hull_meV_per_atom": 24, "magnetic_order": "antiferromagnetic", "kind_of_order_is_decided_in_this_method": false}, "notes_on_the_results": {"notes": ["The remaining notes are on the crystal's structure and ground state.", "The magnetic order is undecided, since the lowest states are too close to rank with confidence. DFT often gives a metal weak moments that the real one lacks, so this one's may not be real."]}, "run_times": {"this_property": ["Our DFT code, r²SCAN single point with Bader charges (12 atoms, 576 k-points, spin-polarised): 30 s on 16 vCPUs (AMD EPYC)."]}}